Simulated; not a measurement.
{"formula": "MgTa4Se8", "space_group": "P6_3/mmc", "property": "relaxed structure and formation energy", "method": {"name": "r²SCAN", "program": "dft", "known_error": "On compounds other than oxides and halides in our tests, it missed measured formation enthalpies by 0.06 eV per atom and volumes by 1.6% on average. Its competing phases and elements may have used any of our builds. Put on one zero, their energies agreed within 0.13 meV per atom in nine of ten, but about one magnetic run in fifty ended in another state."}, "notes": ["A learned potential took the relaxation's first steps, and DFT finished it. No distortion of lower symmetry was looked for, except any that an order of spins or orbitals brings, so the crystal may be unstable against one.", "The values with spin–orbit coupling rest on a further run, with no atom moved. All the others leave it out.", "The hull is built from a list of measured and predicted phases of these elements, in the same method. Most of those were relaxed by a learned potential and then loosely by DFT, which in a few left the potential's cell as it was.", "In our tests the cohesive energies of 22 transition metals missed by 0.4 eV per atom on average, and a compound carries its elements' errors in proportion.", "The states at the Fermi level are averaged over about 0.1 eV.", "A label such as Ta1 counts that element's sites, in the structure's order.", "The formation energy is relative to hcp Mg, bcc Ta and trigonal Se.", "Our list of phases has no other structure of this formula, so none was compared."], "structure": {"cell": {"a": 6.961, "c": 13.455}, "sites": [["Mg", "2a", 0, 0, 0], ["Ta", "2b", 0, 0, 0.25], ["Ta", "6h", 0.4874, 0.9748, 0.25], ["Se", "4f", "1/3", "2/3", 0.1192], ["Se", "12k", 0.1698, 0.3396, 0.6293]], "relaxed_in": "r²SCAN", "before_relaxation": {"source": "a guess, made by putting other elements into another crystal's structure, and relaxing or resizing it with learned potentials", "space_group": "P6_3/mmc", "cell": {"a": 6.985, "c": 13.494}, "sites": [["Mg", "2a", 0, 0, 0], ["Ta", "2b", 0, 0, 0.25], ["Ta", "6h", 0.4937, 0.9874, 0.25], ["Se", "4f", "1/3", "2/3", 0.1244], ["Se", "12k", 0.1681, 0.3362, 0.6284]]}}, "values": {"formation_energy_eV_per_atom": -1.038, "energy_above_hull_meV_per_atom": 0, "cohesive_energy_eV_per_atom": 5.17, "band_gap_eV": 0.0, "states_at_fermi_level_per_eV_per_atom": 0.22, "unenhanced_sommerfeld_coefficient_mJ_per_K2_per_mol_of_atoms": 0.52, "density_g_per_cm3": 8.12, "volume_Å3_per_atom": 21.72, "magnetic_order": "none", "formation_energy_with_spin_orbit_eV_per_atom": -1.034, "band_gap_with_spin_orbit_eV": 0.0, "states_at_fermi_level_with_spin_orbit_per_eV_per_atom": 0.23, "dimensions_of_bonding": 3, "is_polar": false, "nearest_neighbours_Å": {"Ta–Se": 2.56, "Mg–Se": 2.69}, "neighbours": {"Mg": "6 Se at 2.69 Å [MgSe₆ octahedron, angles 83 to 97°]", "Ta1": "6 Se at 2.61 Å, 2 Mg at 3.36 Å and 6 Ta at 3.48 Å [TaSe₆ trigonal prism]", "Ta2": "6 Se (2 at 2.56 and 4 at 2.63 Å) and 4 Ta (2 at 3.22 and 2 at 3.48 Å) [TaSe₆ trigonal prism]", "Se1": "3 Ta at 2.56 Å", "Se2": "3 Ta (1 at 2.61 and 2 at 2.63 Å) and 1 Mg at 2.69 Å"}, "lowest_mixture_of_other_formulas": [{"formula": "Ta7Se12", "space_group": "C2/m", "share_of_atoms": 0.731, "formation_energy_eV_per_atom": -0.907, "structure_is_by_analogy": true}, {"formula": "MgSe", "space_group": "P6_3mc", "share_of_atoms": 0.154, "formation_energy_eV_per_atom": -1.473, "structure_is_from": "the Materials Project"}, {"formula": "TaSe2", "space_group": "R3m", "share_of_atoms": 0.115, "formation_energy_eV_per_atom": -0.939, "structure_is_from": "the Materials Project"}], "energy_above_that_mixture_meV_per_atom": -40}, "notes_on_the_results": {"notes": ["Through its 6 Se, Mg shares faces with 2 Ta, and corners with 12 Ta. Through its 6 Se, Ta1 shares faces with 2 Mg, and edges with 6 Ta. Through its 6 Se, Ta2 shares edges with 6 Ta, and corners with 4 Mg.", "The MgSe in the mixture lies 11 meV per atom below a measured form, which is in space group Fm-3m (COD 9008673).", "The relaxed crystal is itself among the listed phases, one built by analogy with a form of MnNb₄Se₈.", "No lower state came from starting with parallel spins. The first, coarse run had moments, which died in the relaxation."]}, "run_times": {"relaxation_and_ground_state": ["The learned potential PET-MAD, first guess at the structure, which DFT may not use (26 atoms): 11 s on 4 vCPUs (AMD EPYC).", "r²SCAN single point, 2 runs (26 atoms): 35 s (75 k-points, light settings) and 49 s (32 k-points, spin-polarised) on 4 vCPUs (Intel Xeon).", "r²SCAN single point, 3 runs (26 atoms): from 12 s to 26 s (both of those: 75 k-points, spin-polarised, light settings) on 16 vCPUs (Intel Xeon), summing to 59 s.", "r²SCAN relaxation, 2 runs (26 atoms, 81 k-points, spin-polarised, 6 steps): 50 to 58 s each on 16 vCPUs (Intel Xeon).", "r²SCAN single point with band energies (26 atoms, 108 k-points, bands at 60 k-points): 35 s on 16 vCPUs (Intel Xeon).", "r²SCAN single point with density of states (26 atoms, 75 k-points, 600-point k-mesh for the density of states): 32 s on 16 vCPUs (Intel Xeon).", "r²SCAN+SOC single point with density of states (26 atoms, 75 k-points, 600-point k-mesh for the density of states): 1.8 min on 16 vCPUs (Intel Xeon).", "Together these used 98 vCPU-minutes."]}}